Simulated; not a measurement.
{"formula": "Rb3Sr2PuO6", "space_group": "C2/m", "property": "magnetic ground state among collinear orders", "method": {"name": "r²SCAN+U (U = 1 eV on Pu)", "program": "dft", "known_error": "Our tests don't give its error for the magnetic order of a compound of Np or Pu, and it can choose the wrong order, or give one to a crystal that really has none."}, "notes": ["The moments are spins alone, and a site's is that within a sphere whose radius is about 0.4 of its atom's shortest bond.", "A label such as O1 counts that element's sites, in the structure's order.", "The values with spin–orbit coupling rest on a further run, with no atom moved and the spins started along c. All the others leave it out. A small change in an actinide's spin doesn't show that the coupling matters little.", "The moments on plutonium are the spins alone, without the orbital moment, which opposes the spin and is usually as large or larger. The real moments on plutonium, and their order, may be quite different, or they may vanish."], "caution": "Some of these results are doubtful; see the notes after them.", "values": {"magnetic_order": "ferromagnetic", "kind_of_order_is_decided_in_this_method": false, "net_moment_μB_per_formula_unit": 3.0, "magnetisation_T": 0.16, "site_moments_μB": {"Pu": 2.83, "O1": -0.04, "O2": -0.04}, "with_spin_orbit": {"sizes_of_spin_moments_μB": {"Pu": 2.65}, "net_spin_moment_μB_per_formula_unit": 2.84}, "without_it_on_the_same_k_points": {"sizes_of_spin_moments_μB": {"Pu": 2.83}, "net_spin_moment_μB_per_formula_unit": 3.0}, "list_of_orders": [{"order": "spins opposed in 2/3 of the Pu–Pu pairs at 6.31 Å and all at 6.82 Å", "energy_meV_per_magnetic_atom": -0.2}, {"order": "spins opposed in 2/3 of the Pu–Pu pairs at 6.31 Å and none at 6.82 Å", "energy_meV_per_magnetic_atom": -0.1}, {"order": "spins opposed in none of the Pu–Pu pairs at 6.31 Å and all at 6.82 Å", "energy_meV_per_magnetic_atom": -0.1}, {"order": "parallel spins", "energy_meV_per_magnetic_atom": 0}]}, "structure": {"cell": {"a": 6.311, "b": 10.914, "c": 6.816, "beta": 107.95}, "sites": [["Rb", "2a", 0, 0, 0], ["Rb", "4g", 0, 0.3303, 0], ["Sr", "4h", 0, 0.1665, 0.5], ["Pu", "2d", 0, 0.5, 0.5], ["O", "4i", 0.272, 0, 0.6845], ["O", "8j", 0.206, 0.3551, 0.6827]], "relaxed_in": "r²SCAN+U (U = 1 eV on Pu)", "starting_structure": "a calculated one from the Alexandria database"}, "ground_state": {"method": "r²SCAN+U", "program": "dft", "energy_above_hull_meV_per_atom": 0}, "notes_on_the_results": {"notes": ["By their coarse meshes of k-points, the list's energies can be several meV off.", "The lowest orders that were compared lie within 1 meV per magnetic atom of each other, so in this method the crystal would order only below about 10 K, if at all, unless other pairs of spins couple more strongly.", "The magnetic order is undecided, since the lowest states are too close to rank with confidence. One of them has opposed spins and no net moment, and the values are for another.", "No state is clearly lower than this one, of those found from seven collinear starts. The list's distances and energies, per Pu, are from rougher runs with fewer k-points, on the structure relaxed from parallel spins. With the full k-points, and relaxed only where that promised a gain, the best other state lies 0.1 meV per Pu lower. That is so slight that parallel spins are shown by convention. The gap depends on the order: in r²SCAN+U and on the same k-points, another state, with opposed spins and no net moment, has a gap that is 0.07 eV wider. The list leaves out the state without moments, which lies at +2187.", "The electrons with a U may settle in several states, and this is the lowest that a search found in this cell. A run that starts from free atoms' orbitals, with high parallel spins, ends instead in another insulating state. That lies 10 meV per atom above the lowest state that a search of the orbitals finds, with both on a starting guess that a learned potential had relaxed and DFT hadn't."]}}